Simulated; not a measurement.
{"formula": "Ag2GeF6", "space_group": "P2_1/c", "property": "dielectric response", "method": {"name": "r²SCAN perturbation theory, at 0 K", "program": "dft", "known_error": "In our tests against measurements, in r²SCAN, electronic permittivities under 5, in transition metals' compounds, were typically 10% off (4 crystals), and static ones under 20 were 4% off (85, mostly measured at room temperature)."}, "notes": ["The indices and the reflectance, at normal incidence, hold well below the gap and above the vibrations, and the polarisability is by Clausius and Mossotti's relation. A single permittivity is a mean over directions, and the single index and the reflectance follow from the mean electronic permittivity. The principal indices are listed lowest first, and the birefringence is their spread.", "Tensors have x along a and y in the plane of a and b, and a Born tensor is that of the atom at its site's listed position, with a row for each direction of the field. An element's sites are numbered in the structure's order.", "The listed frequencies are harmonic, at Γ and transverse, with each degenerate set given once. Stability away from Γ wasn't calculated.", "The remaining notes are on the crystal's structure and ground state.", "The crystal lies 6 meV per atom above another structure of this formula, one from Alexandria in space group P2_1/c too but with its atoms arranged differently.", "r²SCAN puts Cu's and Ag's filled d levels too high, so such a compound's gap is typically 1 to 2 eV too narrow, and can close."], "values": {"static_permittivity": 6.13, "electronic_permittivity": 2.4, "ionic_permittivity": 3.73, "refractive_index": 1.55, "principal_refractive_indices": [1.545, 1.549, 1.557], "birefringence": 0.012, "reflectance_below_the_gap": 0.047, "electronic_polarisability_Å3_per_formula_unit": 9.75, "static_permittivity_tensor": [[5.77, 0, 0.15], [0, 6.15, 0], [0.15, 0, 6.48]], "electronic_permittivity_tensor": [[2.42, 0, 0], [0, 2.39, 0], [0, 0, 2.4]], "born_charges_e": [{"site": "Ag", "mean": 1.38, "tensor": [[1.44, -0.07, 0.05], [-0.04, 1.39, 0.01], [-0.04, -0.05, 1.32]]}, {"site": "Ge", "mean": 3.54, "tensor": [[3.6, 0.03, -0.14], [-0.2, 3.48, 0.16], [0.26, -0.02, 3.53]]}, {"site": "F1", "mean": -1.04, "tensor": [[-1.04, -0.09, 0.23], [-0.08, -0.93, -0.12], [0.19, -0.13, -1.14]]}, {"site": "F2", "mean": -1.06, "tensor": [[-0.96, 0.09, -0.16], [0.1, -1.24, 0.21], [-0.19, 0.22, -0.97]]}, {"site": "F3", "mean": -1.06, "tensor": [[-1.25, -0.07, -0.06], [-0.05, -0.96, -0.13], [-0.09, -0.09, -0.98]]}], "infrared_active_frequencies_cm-1": [29, 49, 63, 99, 103, 108, 113, 125, 129, 209, 211, 212, 226, 232, 248, 324, 326, 331, 337, 338, 361, 574, 578, 581, 590, 591, 609], "permittivity_that_each_adds": [0.24, 0.04, 0.0, 0.92, 0.25, 0.01, 0.54, 0.46, 0.06, 0.03, 0.02, 0.0, 0.01, 0.02, 0.02, 0.24, 0.21, 0.26, 0.04, 0.02, 0.0, 0.09, 0.06, 0.09, 0.06, 0.01, 0.0], "other_optical_frequencies_cm-1": [41, 43, 59, 60, 75, 75, 87, 89, 106, 110, 137, 148, 310, 314, 327, 330, 334, 352, 462, 470, 471, 487, 599, 601], "highest_polar_longitudinal_frequency_cm-1": 628}, "structure": {"cell": {"a": 5.76, "b": 5.705, "c": 9.539, "beta": 125.2}, "sites": [["Ag", "4e", 0.2754, 0.0441, 0.761], ["Ge", "2a", 0, 0, 0], ["F", "4e", 0.1223, 0.0342, 0.2206], ["F", "4e", 0.2257, 0.7463, 0.0575], ["F", "4e", 0.2872, 0.1852, 0.0399]], "relaxed_in": "r²SCAN", "starting_structure": "a calculated one from the Alexandria database"}, "ground_state": {"method": "r²SCAN", "program": "dft", "energy_above_hull_meV_per_atom": 6, "magnetic_order": "none"}, "notes_on_the_results": {"notes": ["Of the 3.73 that the ions add to the mean permittivity, 0.92 comes from the vibration at 99 cm⁻¹ (kinetic energy 49% Ag, 33% F and 18% Ge), 0.54 from that at 113 cm⁻¹ (38% Ag, 36% F and 26% Ge) and 0.46 from that at 125 cm⁻¹ (45% Ag, 34% F and 21% Ge). The lowest vibration that adds 0.1 or more is at 29 cm⁻¹ (58% Ag, 24% F and 18% Ge), and adds 0.24. The polar vibrations' mean frequency, weighted by what each adds and taken over inverse squares, is 86 cm⁻¹.", "The lowest optical vibration's kinetic energy is 58% Ag, 24% F and 18% Ge, and the highest one's 69% F and 31% Ge.", "The structure's symmetry forbids piezoelectricity."]}, "run_times": {"this_property": ["r²SCAN DFPT Γ-point phonons, permittivity and Born charges with their ground state (18 atoms, 60 k-points, further k-points of its own for the field's response): 90 s on 16 vCPUs (AMD EPYC)."]}}